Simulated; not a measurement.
{"formula": "Mg2V2O7", "space_group": "P-1", "property": "core-level shift in X-ray photoemission", "of": {"line": "O 1s", "reference": "IrO₂, in space group 136"}, "method": {"name": "r²SCAN without spin–orbit coupling, with a core electron taken out of one atom in a supercell of 88 atoms, and the valence electrons relaxed (ΔSCF). Our own script subtracts the reference crystal's result", "program": "VASP 6.6.1, with our DFT code and pydefect 0.10.1 for a charged supercell's images", "known_error": "In our tests on 16 lines of oxides with a gap, 11 shifts were 0.4 to 1.5 eV above the measured ones, by 1.1 on average, and the others, which were Ti's and those of the narrow-gap Bi₂O₂Se, were up to 0.8 below them."}, "notes": ["The hole leaves the supercell charged. The screening part includes a correction of +0.54 eV for its periodic images, with the electrons' permittivity of 3.5 to 4.1 that our DFT code gives in r²SCAN.", "Counted from the valence band's top, as the known error's measurements of such crystals are too, a shift tells as much of that top as of the atom's charge. Counted from the Fermi level, as most spectra are, the line would lie higher by up to that top's real distance from the conduction band. The top is r²SCAN's, whose error differs between kinds of state, so a small shift between two crystals with unlike tops may be the functional's.", "The sites of O are numbered as the structure lists them, and a value without a site is the mean over its atoms.", "A positive shift is a higher binding energy than the reference's. The initial-state part is from the level's depth in the ground state, and the screening part is positive where the hole is screened less well than in the reference. Satellites, vibrations and surfaces are left out.", "The level's depth is from the crystal's own cell, and the screening part from two runs of the supercell with the same settings, with the hole and without. There the hole's atom is a species of its own, and the others may have softer PAW files.", "The reference was calculated at its measured structure.", "The remaining notes are on the crystal's structure and ground state.", "A real form can lie above another if it is made at high pressure or temperature. DFT can also misrank two forms, as r²SCAN puts rutile above anatase, and hcp Co above bcc.", "In our tests on thirteen oxides of pentavalent V, the gap in r²SCAN was from 13% narrower than the measured one to 30% wider, and more often wider."], "structure": {"cell": {"a": 4.93, "b": 5.407, "c": 10.593, "alpha": 101.01, "beta": 102.38, "gamma": 98.56}, "sites": [["Mg", "2i", 0.012, 0.2896, 0.084], ["Mg", "2i", 0.0738, 0.2869, 0.5832], ["V", "2i", 0.3575, 0.2905, 0.8634], ["V", "2i", 0.4621, 0.1524, 0.3598], ["O", "2i", 0.1325, 0.4599, 0.7863], ["O", "2i", 0.1925, 0.0784, 0.933], ["O", "2i", 0.2095, 0.0543, 0.4379], ["O", "2i", 0.2642, 0.6147, 0.5402], ["O", "2i", 0.2929, 0.5813, 0.0449], ["O", "2i", 0.317, 0.2636, 0.2345], ["O", "2i", 0.3981, 0.1193, 0.7096]], "relaxed_in": "r²SCAN", "starting_structure": "a measured one from the Crystallography Open Database"}, "values": {"binding_energy_from_the_valence_band_top_eV": 527.92, "binding_energy_shift_eV": -2.08, "initial_state_part_eV": -3.55, "screening_part_eV": 1.47, "binding_energy_from_the_valence_band_top_by_site_eV": {"O1": 527.72, "O2": 528.03, "O3": 527.75, "O4": 527.76, "O5": 527.88, "O6": 527.83, "O7": 528.45}, "binding_energy_shift_by_site_eV": {"O1": -2.28, "O2": -1.97, "O3": -2.25, "O4": -2.24, "O5": -2.12, "O6": -2.17, "O7": -1.55}, "initial_state_part_by_site_eV": {"O1": -3.7, "O2": -3.4, "O3": -3.81, "O4": -3.78, "O5": -3.58, "O6": -3.61, "O7": -2.97}, "screening_part_by_site_eV": {"O1": 1.42, "O2": 1.43, "O3": 1.56, "O4": 1.54, "O5": 1.46, "O6": 1.44, "O7": 1.42}, "counted_from": "the valence band's top", "reference_counted_from": "the Fermi level"}, "ground_state": {"method": "r²SCAN", "program": "our DFT code", "energy_above_hull_meV_per_atom": 9, "magnetic_order": "none"}, "notes_on_the_results": {"notes": ["The remaining notes are on the crystal's structure and ground state.", "The crystal lies 9 meV per atom above another structure of this formula, a measured one (COD 9009746) in space group P2_1/c."]}, "run_times": {"this_property": ["Our DFT code, r²SCAN DFPT permittivity and Born charges with their ground state (22 atoms, 40 k-points, further k-points of its own for the field's response): 9 s on 16 vCPUs (AMD EPYC).", "pydefect, image-charge correction: 3 s on 4 vCPUs (AMD EPYC).", "Its runs, timed or not, include those on its reference."]}}